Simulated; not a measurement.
{"formula": "KNiPdBr6", "space_group": "C2", "property": "refractive index and optical absorption", "method": {"name": "r²SCAN+U+rVV10 by independent particles, moved to HSE06's gap, without excitons, local fields, phonons or spin–orbit coupling", "program": "dft", "known_error": "We have no test on magnets, and in our tests on 54 other crystals with direct gaps over 1.2 eV, it missed the refractive index measured below the gap by 3% on average."}, "notes": ["HSE06 can hold up moments and open a false gap in a compound that is really a metal, as many with one d electron or a mixed valence are.", "The onsets share the error of HSE06's gap. In our tests on 44 magnetic insulators of 3d metals, HSE06 missed the measured gap, mostly an edge of absorption, by 0.7 eV on average, and was usually too wide.", "The remaining notes are on the crystal's structure and ground state.", "r²SCAN+U+rVV10 can choose the wrong magnetic order, or give one to a crystal that really has none."], "caution": "Some of these results are doubtful; see the notes after them.", "values": {"refractive_index_at_long_wavelengths": 2.21, "electronic_permittivity": 4.88, "refractive_index_at_589_nm": 2.51, "refractive_index_at_589_nm_by_polarisation": {"at 11° from c": 2.26, "at 13° from a": 2.51, "along b": 2.74}, "birefringence_at_long_wavelengths": 0.249, "birefringence_at_589_nm": 0.476, "abbe_number": null, "onset_of_direct_absorption_at_1_per_μm_eV": 1.43, "onset_above_band_gap_eV": 0.08, "onset_of_direct_absorption_at_10_per_μm_eV": 2.45, "direct_absorption_at_589_nm_per_μm": 0, "efficiency_of_an_ideal_solar_cell_0.5_μm_thick_by_direct_absorption_percent": 20.8}, "structure": {"cell": {"a": 6.706, "b": 11.152, "c": 7.188, "beta": 91.88}, "sites": [["K", "2a", 0, 0, 0], ["Ni", "2b", 0, 0.3336, 0.5], ["Pd", "2b", 0, 0.6715, 0.5], ["Br", "4c", 0.1332, 0.5071, 0.7011], ["Br", "4c", 0.1774, 0.1903, 0.7159], ["Br", "4c", 0.1829, 0.8241, 0.6933]], "relaxed_in": "r²SCAN+U+rVV10 (U = 2.4 eV on Ni)", "starting_structure": "a calculated one from the Alexandria database"}, "ground_state": {"method": "r²SCAN+U+rVV10", "program": "dft", "energy_above_hull_meV_per_atom": 74, "magnetic_order": "antiferromagnetic", "kind_of_order_is_decided_in_this_method": false}, "notes_on_the_results": {"notes": ["Every transition is moved up by 0.86 eV, which makes the least direct gap 1.43 eV, as in HSE06. The band gap in HSE06 is 1.35 eV, and without phonons nothing is absorbed between the two.", "The transition across r²SCAN+U+rVV10's least direct gap is weak: its Kane energy 2|p|²/m is 0.04 eV, as a mean over polarisations. The first transition at that point whose mean Kane energy is 1 eV or more lies 2.97 eV higher.", "Some polarisation reaches 1 per μm at 1.43 eV, but from 1.91 to 2.28 eV none does, and only at 2.40 eV do they all. The first polarisation lies along a and the last at 27° from c, 62° apart. In between, the strongest absorption falls back to 0.00 per μm, at 2.10 eV.", "Up to 8 eV, the mean ε₂, smoothed by 0.1 eV, has 5 peaks, of which the lowest in energy and the most prominent are 1.2 at 1.5 eV, 5.5 at 2.6 eV, 3.9 at 3.8 eV and 3.9 at 4.4 eV.", "The mean index rises by 0.5674 from 656 to 486 nm, for an Abbe number of 2.7, which doesn't count, since the crystal absorbs at or near those wavelengths.", "Sunlight (AM1.5G) offers 34.7 mA/cm² above the band gap of 1.35 eV, of which a film 500 nm thick on a mirror, with no reflection at its front, absorbs 21.8 by direct transitions. With only the radiative loss of a perfect absorber with that gap, a film's efficiency would be 20.8%. That is as uncertain as the absorption near the edge.", "The shift exceeds the gap that it corrects, so the strength of the absorption near the edge is uncertain. Where that absorption is strong, the index is uncertain too, even at long wavelengths. In a magnet one shift for all transitions is crude, and those within an ion's own shell, which colour many such crystals, are missing.", "A weaker band lies below the main absorption, and the onset at 1 per μm may be either's.", "The remaining notes are on the crystal's structure and ground state.", "The magnetic order is undecided, since the lowest states are too close to rank with confidence.", "The gap depends on the order: in r²SCAN+U+rVV10 and on the same k-points, another state, with a net moment of 3.0 μB per formula unit, has a gap that is 0.08 eV narrower.", "The crystal has moments on Pd, which has no U, and in our tests on such compounds the gap in r²SCAN+U+rVV10 was typically a third of HSE06's."]}, "run_times": {"this_property": ["HSE06 single point with band energies (18 atoms, 18 k-points, bands at 6 k-points, spin-polarised): 95 s on 16 vCPUs (Intel Xeon).", "r²SCAN+U+rVV10 single point with independent-particle optics (18 atoms, 96 k-points, 48-point k-mesh for the optics, 202 bands, k·p interpolation between the k-points, spin-polarised): 3.6 min on 16 vCPUs (Intel Xeon).", "r²SCAN+U+rVV10 single point with independent-particle optics (18 atoms, 96 k-points, 1 k-point for the optics, 49 empty bands, spin-polarised): 2.3 min on 16 vCPUs (Intel Xeon).", "Together these used 2.0 vCPU-hours."]}}